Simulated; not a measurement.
{"formula": "CsYbCoS3", "space_group": "Cmcm", "property": "lattice thermal conductivity", "of": {"temperature_K": 600}, "method": {"name": "the phonons' Boltzmann equation with three-phonon, four-phonon and isotope scattering but none by electrons or spins, and wave-like tunnelling between branches, on forces from r²SCAN+rVV10", "program": "The DFT code, phono3py 4.13 and FourPhonon 1.3, with our own scripts for the force constants", "known_error": "In our tests near 300 K, some in PBEsol, crystals that were too anharmonic for this method or had imaginary modes came out at 0.3 to 4 times the measured value."}, "notes": ["The crystal is taken as perfectly ordered, and any mixing of its elements on one kind of site, as in a solid solution, would usually lower the conductivity, and greatly if their masses differ widely.", "An element's sites are numbered in the order in which the structure lists them.", "The supercells' electrons are smeared by 0.2 eV, which weakens any anomaly that comes from the Fermi surface.", "Wavevectors q are in the reciprocal axes of the conventional cell.", "The values leave out spin–orbit coupling.", "The remaining notes are on the crystal's structure and ground state.", "r²SCAN binds trivalent Yb too weakly, by about 0.6 eV for each Yb atom beyond its usual error, and divalent YbCl₂ by 0.4, in our tests against measurement. It also puts Yb's filled 4f levels too high, which narrows the gap of a compound of divalent Yb or closes it.", "r²SCAN+rVV10 can give a metal moments that are too large, or that the real one lacks, and can choose the wrong order."], "caution": "Some of these results are doubtful; see the notes after them.", "structure": {"cell": {"a": 3.918, "b": 15.216, "c": 10.36}, "sites": [["Cs", "4c", 0, 0.263, 0.25], ["Yb", "4a", 0, 0, 0], ["Co", "4c", 0, 0.5372, 0.25], ["S", "4c", 0, 0.9527, 0.25], ["S", "8f", 0, 0.386, 0.5639]], "relaxed_in": "r²SCAN+rVV10", "starting_structure": "a calculated one from the Materials Project"}, "values": {"conductivity_W_per_m_K": null}, "ground_state": {"method": "r²SCAN+rVV10", "program": "dft", "energy_above_hull_meV_per_atom": 0, "magnetic_order": "antiferromagnetic"}, "notes_on_the_results": {"notes": ["The conductivity isn't settled, since in displacements as large as thermal motion's at 600 K the cubic forces are 30.4% of the harmonic ones, and we trust force constants of the lattice at rest only up to 30%. Its phonons' widths are on average 3.8% of their frequencies. The fitted force constants give no imaginary phonon.", "The solution itself came to 1.07 W/(m K), as a mean over directions. That and the figures below may be far off, and count as no values. In our tests, crystals that were too anharmonic mostly came out at 0.4 to 0.9 times their measured conductivities, but CuI at 4 times. The force constants were fitted to the forces in 58 randomly displaced supercells, without the long-range forces of Born charges, which need a gap.", "By direction, the solution came to 1.80 W/(m K) along a, 0.47 along b and 0.93 along c.", "The forces are those of the antiferromagnetic state that was calculated, at 0 K. Its spins then have less symmetry than the crystal, so the fit averages the force constants over their domains, and misses the harmonic forces by 2.3%. Heat that the spins carry is left out, and so is their scattering of phonons. That scattering would lower the lattice's part, above all where the spins are disordered. In r²SCAN+rVV10 the crystal has no gap, or one of under 0.1 eV. Heat that electrons carry, which is most of a good metal's, is left out, and so is their scattering of phonons. In our test, InAs, InSb and black phosphorus, whose calculated gaps are under 0.1 eV, came within 13% of their measured conductivities. Cu, TiC and θ-TaN came within 15% of the lattice's part in published calculations that have that scattering, but W was 4 times as high. Al was about 2 to 3.5 times as high as published even without it. TiN, HfN, TaC and NbC, which were checked for their high values, were 4 to 9 times as high as published lattice parts.", "The heat capacity is 1.58 MJ/(m³ K). In displacements as large as classical thermal motion's, the cubic forces are 30% of the harmonic ones. The strongest bonds set that figure, which says little of a loosely held atom. Over all the modes, most of which carry little heat, the phonons' widths are on average 3.8% of their frequencies, and would be 2.2% without four-phonon scattering. Four-phonon collisions make 22% of the scattering of those that carry the heat.", "Half of the heat is carried by phonons below 48 cm⁻¹, and nine tenths below 106, in a spectrum that reaches 340 and whose widest gap runs from 148 to 205. Half is carried by free paths of over 7.5 nm, in modes that hold 2.6% of the heat capacity. Half is carried by phonons that are faster than 1.5 km/s, and half by those that live longer than 5.1 ps. These medians follow whichever modes still carry the heat, so more scattering can raise them. Those figures are of the mean over directions. In the worst one, half of the heat is carried by modes that hold 0.22% of the heat capacity, and the carriers' velocities have a median component that way of 1.3 km/s, and their lifetimes a median of 11 ps. In the best, those are 2.6%, 1.2 km/s and 4.7 ps.", "By frequency, in steps of 20 cm⁻¹ from zero, the shares of the heat are 14, 26, 23, 16, 10, 4 and 3%, with 4% above 140. By branch, counted from the lowest at each wavevector, the first 6 carry 12, 15, 24, 7, 6 and 3%, and the other 30 together 33%.", "These are the 8 modes with the largest shares of the heat on this mesh of 750 wavevectors, each with its number of equivalent wavevectors, its frequency, speed and lifetime, and their joint share: branch 3 at q = (1/15, 0, 0), ×2, 21 cm⁻¹, 3.6 km/s, 34 ps, 3.2%; branch 3 at q = (0, 1/5, 0), ×2, 13 cm⁻¹, 3.0 km/s, 40 ps, 1.8%; branch 3 at q = (1/15, 1/5, 0), ×4, 25 cm⁻¹, 3.4 km/s, 12 ps, 1.7%; branch 2 at q = (1/15, 0, 1/5), ×4, 21 cm⁻¹, 2.3 km/s, 25 ps, 1.6%; branch 2 at q = (1/15, 1/5, 1/5), ×8, 23 cm⁻¹, 2.2 km/s, 15 ps, 1.6%; branch 1 at q = (1/15, 1/5, 0), ×4, 14 cm⁻¹, 1.9 km/s, 36 ps, 1.4%; branch 2 at q = (0, 0, 1/5), ×2, 15 cm⁻¹, 2.2 km/s, 33 ps, 1.4%; branch 2 at q = (1/15, 0, 0), ×2, 13 cm⁻¹, 2.2 km/s, 38 ps, 1.3%. The modes nearest Γ also stand for the longer waves that the mesh misses, so their shares, and those of the lowest frequencies, depend on the mesh. The four-phonon rates are sampled at random, so the lifetime and share of a mode that is scattered mostly that way can be far off.", "It would be 34% higher without four-phonon scattering, the same with one isotope of each element, and 3% lower by relaxation times, which treat every collision as resisting the flow. Tunnelling between modes gives 7% of it, or 0.08 W/(m K), which is left out of the shares of the heat above. Our own correction for the longest sound waves, which phono3py's mesh samples poorly, gives 9% of the conductivity. In grains of 100 nm, whose walls scatter every phonon, it is 0.92 W/(m K), or 86% as much. That includes 0.08 W/(m K) of tunnelling, which was calculated again with the walls' scattering added to the modes' widths. Of the heat in those grains, tunnelling aside, half is carried below 54 cm⁻¹ and nine tenths below 111, and the lowest three branches carry 44%. With tunnelling, the conductivity within such a grain is 1.55 W/(m K) along a, 0.37 along b and 0.82 along c. Tunnelling isn't calculated again for the mean values without four-phonon scattering and with one isotope of each element, but is held at 0.08 W/(m K).", "By the fitted force constants, the lowest optical mode at Γ is 42 cm⁻¹, with 44% of its kinetic energy on Cs, 41% on Yb and 12% on S; and the lowest mode of the waves that double the cell, at q = (0, 0, 1/2), is 25 cm⁻¹, moving the atoms mostly along b, with 37% of its kinetic energy on Yb, 33% on Cs, 20% on S (14% on S2) and 11% on Co. Under 40 cm⁻¹ the fit can be off by tens of cm⁻¹, and can hide a weak instability. A mode can be low because its atoms are heavy, so these shares needn't show which atom is held most loosely.", "Its stability wasn't tested further by a spectrum from frozen waves.", "The remaining notes are on the crystal's structure and ground state.", "With an open 4f shell on Yb, the crystal may really have a gap: in our tests r²SCAN left none in NaYbS₂, to which HSE06 gave 2.2 eV."]}, "run_times": {"this_property": ["Drawing of randomly displaced supercells: 1 s on 4 vCPUs (AMD EPYC).", "r²SCAN+rVV10 single point, 62 runs (spin-polarised): from 1.7 min (72 atoms, 2×2×2 k-mesh) to 21 min (120 atoms, 20 k-points) on 16 vCPUs (AMD EPYC), summing to 6.4 h.", "phono3py and FourPhonon, phonon Boltzmann transport with three-phonon scattering and randomly sampled four-phonon processes, after a fit of force constants to given forces (12 atoms, 750 three-phonon q-points): 5.5 min on 16 vCPUs (AMD EPYC).", "Together these used 105 vCPU-hours."]}}